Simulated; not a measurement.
{"step": "SiCl4* → SiCl3* + Cl*", "covered_by": "PF3*, 4 in the cell, or 3.4 a nm²", "face": "CoSi(100)", "about": "Part of a network of reactions for the thermal atomic layer deposition of CoSi on itself. The slab was cut from the crystal at rev-vdW-DF2's lattice (a = 4.419 Å), and is 7.5 Å thick, with its lowest 50% of atoms held and Co and Si outermost. In rev-vdW-DF2 it had the lowest surface energy, by only 1 to 3%, of 29 endings of 6 low-index faces that aren't polar, each in its smallest cell, at chemical potentials midway between those of the film's equilibria with its two neighbouring solids. In rev-vdW-DF2's tests of this slab with Cl, CO and an adatom, a finer k-mesh than the energies' moved an energy of adsorption by up to 0.008 eV (0.5%), a wider cell (where the site was the same) by 0.005 eV (0.3%), and more held layers by 0.01 eV (0.7%), where the percentages are of those energies' mean size. The clean slab has no moment in rev-vdW-DF2, but r²SCAN+rVV10 has a magnetic state that is 20 meV an atom lower, which isn't used.", "method": "Plane-wave PAW DFT in our DFT code. rev-vdW-DF2 made the structures and vibrations, from starts that learned potentials proposed, and r²SCAN+rVV10, optB88-vdW and RPBE are single points on those structures. optB88-vdW is close kin to rev-vdW-DF2, so their agreement shows little. RPBE has no dispersion, so it binds large fragments too weakly, to the slab and to each other. A star marks what is adsorbed. Energies are electronic, with no zero-point energy unless they say so. PET-MAD ran with D3 dispersion. The slab is Co48Si48, with its lowest 48 atoms held, in a cell of 1.17 nm² by 25 Å, with a dipole correction. Its k-mesh is 2×2 shifted for structures and 3×3 for energies, which are extrapolated from a Gaussian smearing of 0.2 eV. Each energy had a search for lower electronic states. rev-vdW-DF2's also tested for a magnet, and the other methods have spin only where it found one. In a bond or a structure the slab's atoms are marked (s) and the layer's (l), and z is from the slab's highest atom under the layer alone. Atoms count as bonded within 1.22 times the sum of their covalent radii plus 0.1 Å, and hollows of different stacking aren't told apart. Wavenumbers are with the slab held still, so by the reduced mass the stretch of a bond to one of its atoms is too low, by up to about half where that atom is much the lighter. The layer is held still too, so the stretch of a heavy atom's bond to one of its light atoms can be several times too low. The layer's copies are spectators, and whatever the equation names is added to them. Every structure has that same count, which stay whole on the slab but are arranged anew, and its energy is taken against the layer alone, as its own search arranged it, which needn't be the lowest way. What is added can squeeze the spectators into the rest of a small cell, which can cost more than on a wide face at this coverage. Only a metal atom that is added, bare or in a complex, may bond to spectators, and not if one of its ligands is their like. Any other bond to one counts as another species, and so as another step. Whether such a layer would form, or last at a process's temperature, isn't tested here. Each reactant and product is at its lowest found, in a cell of its own with the whole layer. But SiCl4* was sought by landing the free molecule, so a lower form may lie behind a barrier. A path may pass through such a form, and the values still count from the given one.", "the_layer_alone_in_rev-vdW-DF2": {"copies_by_their_bonds": {"P to 1 Co": 4}}, "search": "The learned potential PET-MAD began 18 scans and 40 guesses with the bonds half made, tried tops in 96 further arrangements of the spectators, and refined the lowest. DFT tried 3 of its lowest paths, and a lower one may exist. Moves between sites, of the spectators too, are taken to be faster than the step.", "known_errors": ["Against 15 barriers of small molecules on Ru, Rh, Ir and NiAl, derived from measurements (three are those of functionals that match molecular beams, one of them RPBE), the mean absolute error was 0.41 eV (46% of the mean size) in rev-vdW-DF2, 0.50 (55%) in r²SCAN+rVV10, 0.35 (39%) in optB88-vdW and 0.16 (18%) in RPBE. On average rev-vdW-DF2 put the 7 from the gas 0.56 eV (77%) too low, the 5 splittings on the surface 0.29 eV (31%) too low and the 3 recombinations 0.28 eV (22%) too high. In rev-vdW-DF2, 29 differences between them of over 0.2 eV (0.87 on average) were 58% off, and 86% had the right sign. So rev-vdW-DF2 missed our pass mark (0.2 eV and 25%, with differences under 50% off and 85% right in sign). RPBE met it. Trends between faces are barely tested. No measured case had a halogen, a precursor or a large ligand, or was on Mo or a silicide.", "That check is of clean faces. Among spectators only two values were checked, water's binding among O on Ru and CO's barrier to burning among O on Rh (with 0.44 of a layer, against the measured 0.5), and the mean absolute error was 0.18 eV (20% of the mean size) in rev-vdW-DF2, 0.33 (37%) in r²SCAN+rVV10, 0.18 (21%) in optB88-vdW and 0.27 (30%) in RPBE. These are too few for a pass.", "A lower arrangement may exist. A fragment that is no step's reactant has seldom had such a start.", "Of 161 random states and tops on covered faces, a search twice as long from another seed found one lower by over 0.1 eV for 29 (18%), by 1.12 eV at most, and only a higher one for 25. It found one for 1 of the 2 that had none.", "In 14 random cases with no spin in the narrower cells, VASP's r²SCAN+rVV10 gave the saddles' heights over their two ends within 0.008 eV of this program's on average (1.0% of their mean size), and 0.04 eV at worst."], "outcome": "The top is a saddle that was converged on DFT's forces, with a negative curvature along its mode. DFT relaxations from its two sides gave the structures before and after it. Those could stop at 0.05 eV/Å, so either may be a shelf and no true minimum. It's the highest point of a path of several stages, not all of which DFT followed. The reactants are still whole on both sides of this saddle, so it only changes how they're bound. A further search went on from there towards the products, and its top lies 0.57 eV lower in rev-vdW-DF2.", "top_above_the_reactants_eV": {"covered": {"rev-vdW-DF2": 0.45, "r²SCAN+rVV10": 0.43, "optB88-vdW": 0.51, "RPBE": 0.98, "range": "0.55 eV, 93% of their mean size (0.08 eV without RPBE)"}, "clean": {"rev-vdW-DF2": 0.52, "r²SCAN+rVV10": 0.64, "optB88-vdW": 0.57, "RPBE": 0.82}}, "top_above_the_free_molecule_eV": {"covered": {"rev-vdW-DF2": -0.22, "r²SCAN+rVV10": -0.39, "optB88-vdW": -0.35, "RPBE": 1.59, "range": "1.98 eV, 311% of their mean size (0.17 eV without RPBE)", "signs": "differ, but only by RPBE's"}, "clean": {"rev-vdW-DF2": -0.11, "r²SCAN+rVV10": -0.1, "optB88-vdW": -0.15, "RPBE": 1.08}}, "rise_of_the_top_from_the_clean_face_eV": {"rev-vdW-DF2": -0.11, "r²SCAN+rVV10": -0.29, "optB88-vdW": -0.2, "RPBE": 0.52, "range": "0.81 eV, 289% of their mean size (0.18 eV without RPBE)", "signs": "differ, but only by RPBE's"}, "rates": {"about": "By transition-state theory, at kT/h over the highest in free energy of the top and the two sides, with no tunnelling, diffusion or count of equivalent paths. Where two fragments meet, a constant is per site, and is to be multiplied by both coverages. The adsorbate's atoms vibrate harmonically on a rigid slab, with imaginary modes and those under 50 cm⁻¹ raised to that, which understates the entropy of what is loosely bound. They leave out the layer's own vibrations and the entropy of its arrangements. The products apart have no energy here, so no rise to them is counted.", "°C": [200, 300, 400], "forward": {"rev-vdW-DF2_zero_point_change_to_the_top_eV": -0.01, "rev-vdW-DF2_prefactor_over_the_top_at_300_°C_per_s": "5.0e+11", "log10_rate_constant_per_s": {"rev-vdW-DF2": [7.0, 7.8, 8.4], "r²SCAN+rVV10": [7.2, 8.0, 8.6], "optB88-vdW": [6.4, 7.4, 8.0], "RPBE": [1.4, 3.2, 4.5], "range": [5.8, 4.8, 4.1], "range_without_RPBE": [0.8, 0.6, 0.6]}}, "from_the_gas": {"about": "Of an ideal gas that is trapped at every collision, and then either leaves or takes this step, on 15 sites a nm². It assumes a free way to where the path begins, which may be a ready hole in the layer, so the real chance may be orders of magnitude lower.", "collisions_per_site_and_s_at_10_Pa": [6200.0, 5600.0, 5200.0], "log10_chance_per_collision_if_the_way_in_is_free": {"rev-vdW-DF2": [-2.5, -2.7, -2.8], "r²SCAN+rVV10": [-0.8, -1.2, -1.6], "optB88-vdW": [-1.2, -1.6, -1.9], "RPBE": [-21.8, -18.7, -16.4], "range": [21.0, 17.5, 14.8], "range_without_RPBE": [1.7, 1.5, 1.2]}}}, "in_rev-vdW-DF2": {"apart": {"SiCl4*": "Cl to 1 Co"}, "along_the_path": {"before": {"eV_against_the_top_on_the_structures_mesh": -0.37, "parting_Si2–Cl4_Å": 2.05, "bonded": "Cl to 1 Co"}, "top": {"eV_against_the_top_on_the_structures_mesh": 0.0, "parting_Si2–Cl4_Å": 2.19, "bonded": "Cl to 1 Co (×2)"}, "after": {"eV_against_the_top_on_the_structures_mesh": -0.6, "parting_Si2–Cl4_Å": 2.4, "bonded": "Si to 1 Co; Cl to 1 Co (×2)"}}, "at_the_top": {"bonds_to_the_slab_Å": {"Cl4–Co(s)": [2.3], "Cl5–Co(s)": [2.35]}, "own_bonds_Å": {"Cl1–Si2": 2.04, "Si2–Cl3": 2.04, "Si2–Cl4": 2.19, "Si2–Cl5": 2.13}, "bader_charge_e": -0.1, "bader_charges_e": {"Cl1": -0.69, "Si2": 2.57, "Cl3": -0.68, "Cl4": -0.64, "Cl5": -0.65}, "work_function_eV": {"the_layer_alone": 5.47, "with_it": 5.23}, "wavenumbers_cm-1": "107i 46 70 73 90 132 146 164 181 204 244 290 446 493 576", "to_the_nearest_spectators_Å": ["Cl1–F(l) 3.07", "Cl5–F(l) 3.14", "Cl5–F(l) 3.18"], "structure_Å": "Cl1 0.00 0.00 3.37; Si2 1.49 -1.29 2.85; Cl3 2.26 -2.18 4.52; Cl4 0.34 -3.00 2.13; Cl5 3.10 0.01 2.33; Co(s) -0.37 -3.37 -0.03; Co(s) 2.67 -0.32 0.05; F(l) -2.81 1.06 2.75; F(l) 5.16 -2.31 2.87; F(l) 5.36 2.13 3.04"}}, "notes": ["In RPBE the reactant lies above the free molecule at this structure, so barriers and rates from that state mean little there."], "doubts": ["The barrier to getting through the layer from the gas has no estimate here, and may be what limits this step."], "run_times": ["a search for a fragment's layers with the learned potential PET-MAD (132 atoms): 3,594 s on 16 vCPUs (AMD EPYC).", "anneals by molecular dynamics, and relaxations with a learned potential, and not DFT (112 atoms): 100 s on one shared H100.", "relaxations with a learned potential, and not DFT (112 atoms): 2 s on one shared H100.", "rev-vdW-DF2 relaxation of a slab in our DFT code, 4 runs (112 atoms): 88 to 221 s each on 16 vCPUs (AMD EPYC).", "rev-vdW-DF2 single point on a slab in our DFT code, with a search for lower electronic states, 3 runs (112 to 117 atoms): 25 to 899 s each on 16 vCPUs (AMD EPYC, Intel Xeon).", "a search for a fragment's poses with the learned potential PET-MAD (101 atoms): 779 s on 16 vCPUs (AMD EPYC).", "a search for a step's saddles with the learned potential PET-MAD, 3 runs (101 to 117 atoms): 3,073 to 3,300 s each on 16 vCPUs (AMD EPYC, Intel Xeon).", "a search for a fragment's poses among spectators with the learned potential PET-MAD (117 atoms): 619 s on 16 vCPUs (Intel Xeon).", "rev-vdW-DF2 search for a saddle and its ends in our DFT code, with the learned potential PET-MAD choosing the steps, 2 runs (117 atoms): 448 to 1,045 s each on 16 vCPUs (AMD EPYC, Intel Xeon).", "r²SCAN+rVV10 single point on a slab in our DFT code, with a search for lower electronic states, 2 runs (112 to 117 atoms): 199 to 232 s each on 16 vCPUs (AMD EPYC).", "optB88-vdW single point on a slab in our DFT code, with a search for lower electronic states, 2 runs (112 to 117 atoms): 84 to 123 s each on 16 vCPUs (AMD EPYC).", "RPBE single point on a slab in our DFT code, with a search for lower electronic states, 2 runs (112 to 117 atoms): 63 to 89 s each on 16 vCPUs (AMD EPYC, Intel Xeon).", "rev-vdW-DF2 force constants of an adsorbate by finite differences in our DFT code (117 atoms): 1,118 s on 16 vCPUs (Intel Xeon)."]}